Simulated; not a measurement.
{"material": "amorphous Si₆₀Mg₄₀ oxide", "family": "silicate glasses and oxynitrides", "design": {"base": "Si", "second": "Mg", "second_percent": 40, "third": null, "third_percent": 0, "fourth": null, "fourth_percent": 0, "nitrogen": 0}, "nominal_atomic_percent": {"Mg": 15.38, "O": 61.54, "Si": 23.08}, "method": "One cell of this glass, which learned potentials quenched from the melt and DFT then relaxed. One cell's values scatter about the glass's. Springs kept the hot anions from pairing. So fast a quench leaves more disorder than a real glass has, and the composition may really crystallise or unmix. VASP then calculated the cells in r²SCAN+rVV10 at one k-point, without spin. A cell counts as relaxed if no force is over 0.15 eV/Å. A learned potential proposes how the ions follow a strain or a field, and directions in which it slides are pinned. That can leave one cell's modulus a fifth too high. The moduli are Voigt's averages, an upper bound. Neighbours are counted within 1.32 times the cation's usual distance to its three nearest anions, and their means are over the cations. The mean bond length averages each kind of bond's median. The formation energy is from the elements' crystals and molecules, whose runs had their own cutoff and k-meshes, with no correction. The electrons' responses are plain r²SCAN's. The spectrum is of independent electrons on a finer mesh, with the empty bands raised by HSE06's shift. Tauc's line is fitted where α is 30,000 to 200,000 per cm, and no gap is given where it ends well below the cells' lowest transitions. The index is at 633 nm, from ε∞ in a finite field, with that spectrum's dispersion.", "check_against_measurements": {"summary": "Against measurements on dense films and bulk glasses of oxides and oxynitrides, this method's mean error, and its root-mean-square error in a change, were: density 1% low and 5% (45 cases); Young's modulus 18% low and 21% (29 cases); index 1% high and 3% (34 cases); dielectric constant κ 3% low and 37% (76 cases); Tauc gap 13% low and 23% (31 cases, and 1 with no value). Over amorphous materials of all sorts, they were 1% high and 2% for 50 bond lengths, and 1% high and 13% for 53 coordination numbers. No formation energy or thermal conductivity was compared.", "properties": {"density": {"bar": "met", "least_change_taken_as_resolved": "12%"}, "Young's modulus": {"bar": "missed, with an error in a change of 21% (23% among films), against a bar of 11% and 64% for predicting no change", "least_change_taken_as_resolved": "26%"}, "refractive index": {"bar": "missed, with an error in a change of 4.1% among films, against a bar of 3.5% and 19% for predicting no change", "least_change_taken_as_resolved": "7%"}, "dielectric constant κ": {"bar": "missed, with an error in a change of 37% (45% among films), against a bar of 15% and 90% for predicting no change", "least_change_taken_as_resolved": "57%"}, "Tauc gap": {"bar": "missed, with an error in a change of 23%, against a bar of 9% and 39% for predicting no change", "least_change_taken_as_resolved": "26%"}, "mean bond length": {"bar": "missed, with an error in a change of 2.7% among films, against a bar of 2% and 22% for predicting no change", "least_change_taken_as_resolved": "4%"}, "mean coordination number": {"bar": "missed, with an error in a change of 13% (15% among films), against a bar of 10% and 69% for predicting no change", "least_change_taken_as_resolved": "17%"}}}, "atoms_in_the_cell": {"Mg": 15, "O": 61, "Si": 23}, "density_g_per_cm3": 2.679, "youngs_modulus_gpa": 81.487, "mean_coordination": 4.395, "mean_bond_length_angstrom": 1.806, "formation_energy_ev_per_atom": -2.969, "static_dielectric_constant": 5.947, "refractive_index": 1.569, "tauc_gap_ev": 6.296, "bulk_modulus_gpa": 56.464, "shear_modulus_gpa": 32.349, "electronic_dielectric_constant": 2.43, "hse06_gap_between_levels_at_gamma_ev": 5.622, "failures": [], "structure_from_the_learned_potential": {"cubic_cell_side_angstrom": 10.754, "positions_angstrom": {"Mg": [[1.376, 7.527, 5.473], [6.181, 6.765, 1.744], [10.204, 8.612, 7.618], [5.093, 0.252, 2.925], [4.164, 7.72, 3.54], [9.24, 1.928, 10.724], [10.421, 9.793, 0.804], [7.272, 7.878, 9.317], [5.209, 1.915, 0.255], [3.487, 4.697, 5.681], [5.469, 0.053, 7.803], [8.007, 1.103, 4.901], [8.115, 3.928, 1.62], [6.141, 4.455, 5.76], [7.422, 2.429, 7.814]], "O": [[10.319, 6.659, 1.2], [5.688, 3.222, 7.16], [0.637, 6.126, 9.613], [9.454, 3.91, 0.066], [7.142, 0.513, 3.168], [2.708, 2.771, 6.077], [4.849, 3.854, 4.427], [10.156, 4.604, 5.253], [1.67, 0.472, 5.398], [1.671, 10.388, 1.062], [6.076, 9.554, 9.189], [3.793, 9.485, 2.64], [1.665, 4.635, 7.575], [9.078, 1.648, 8.771], [3.975, 1.32, 4.298], [8.446, 3.592, 3.41], [1.1, 2.425, 1.161], [6.079, 0.015, 0.916], [5.752, 8.566, 6.525], [3.323, 1.376, 0.136], [4.112, 4.775, 8.057], [4.214, 6.483, 1.98], [0.691, 2.281, 7.751], [8.822, 6.379, 9.833], [4.028, 9.34, 0.079], [2.794, 3.282, 2.983], [0.498, 0.929, 10.013], [7.935, 3.092, 5.888], [9.886, 4.665, 8.17], [0.394, 6.91, 7.149], [0.439, 4.254, 2.93], [7.155, 10.7, 6.418], [7.439, 2.205, 0.924], [7.964, 8.321, 5.143], [2.186, 7.822, 1.209], [0.121, 6.748, 3.818], [5.058, 2.157, 2.228], [7.686, 5.574, 5.055], [9.815, 0.73, 5.178], [10.271, 8.568, 9.958], [3.455, 6.359, 10.178], [2.115, 5.024, 1.13], [10.744, 10.597, 7.556], [7.512, 4.216, 9.128], [6.07, 7.304, 3.631], [0.205, 9.032, 5.716], [3.866, 7.421, 7.864], [3.356, 8.01, 5.306], [5.876, 6.24, 9.283], [8.901, 0.227, 0.96], [10.203, 8.952, 2.481], [3.187, 2.583, 8.583], [6.832, 5.175, 0.814], [8.21, 8.503, 7.69], [5.125, 3.785, 10.073], [3.924, 0.396, 6.79], [8.44, 6.894, 2.919], [6.515, 8.183, 0.484], [5.655, 1.687, 8.982], [1.921, 5.525, 4.925], [4.964, 6.058, 5.91]], "Si": [[4.499, 7.531, 6.352], [0.52, 5.196, 4.238], [4.243, 2.763, 3.445], [5.653, 9.449, 10.724], [9.981, 7.423, 2.61], [0.475, 5.611, 8.053], [2.929, 9.292, 1.278], [3.102, 1.135, 5.698], [7.502, 0.714, 1.603], [1.804, 1.172, 0.347], [1.638, 3.739, 1.985], [2.057, 3.064, 7.564], [9.022, 4.742, 9.525], [7.514, 7.046, 4.263], [8.645, 4.145, 4.868], [7.322, 9.074, 6.452], [6.322, 4.859, 10.093], [10.286, 7.03, 10.394], [4.24, 6.174, 8.809], [2.985, 6.38, 0.956], [10.585, 1.155, 8.483], [0.212, 10.624, 5.792], [4.761, 3.096, 8.495]]}}, "structure_relaxed_by_dft": {"cubic_cell_side_angstrom": 10.718, "positions_angstrom": {"Mg": [[1.381, 7.507, 5.446], [6.179, 6.738, 1.748], [10.184, 8.591, 7.581], [5.072, 0.252, 2.913], [4.141, 7.678, 3.518], [9.206, 1.913, 10.681], [10.386, 9.758, 0.802], [7.277, 7.851, 9.298], [5.206, 1.919, 0.26], [3.495, 4.69, 5.704], [5.426, 0.046, 7.797], [7.959, 1.123, 4.889], [8.105, 3.928, 1.613], [6.137, 4.439, 5.76], [7.374, 2.368, 7.778]], "O": [[10.277, 6.625, 1.201], [5.647, 3.179, 7.123], [0.636, 6.093, 9.581], [9.429, 3.888, 0.054], [7.115, 0.509, 3.173], [2.705, 2.76, 6.056], [4.841, 3.862, 4.422], [10.146, 4.583, 5.261], [1.66, 0.481, 5.343], [1.661, 10.337, 1.036], [6.076, 9.522, 9.16], [3.777, 9.451, 2.627], [1.66, 4.627, 7.537], [9.028, 1.629, 8.736], [3.987, 1.32, 4.294], [8.413, 3.605, 3.41], [1.09, 2.403, 1.148], [6.053, 0.01, 0.924], [5.727, 8.574, 6.517], [3.33, 1.357, 0.143], [4.089, 4.753, 8.012], [4.212, 6.448, 1.96], [0.663, 2.285, 7.702], [8.787, 6.356, 9.789], [4.017, 9.28, 0.069], [2.775, 3.25, 2.986], [0.501, 0.928, 9.956], [7.909, 3.088, 5.886], [9.842, 4.651, 8.119], [0.397, 6.898, 7.117], [0.429, 4.234, 2.921], [7.128, 10.704, 6.426], [7.413, 2.204, 0.923], [7.931, 8.33, 5.128], [2.165, 7.778, 1.212], [0.131, 6.724, 3.811], [5.057, 2.164, 2.22], [7.683, 5.574, 5.078], [9.767, 0.749, 5.151], [10.236, 8.542, 9.924], [3.429, 6.331, 10.13], [2.109, 4.984, 1.117], [10.71, 10.56, 7.507], [7.474, 4.189, 9.084], [6.042, 7.275, 3.635], [0.201, 9.002, 5.664], [3.827, 7.406, 7.831], [3.348, 7.993, 5.276], [5.855, 6.226, 9.236], [8.869, 0.22, 0.953], [10.173, 8.93, 2.48], [3.149, 2.569, 8.571], [6.816, 5.158, 0.807], [8.196, 8.485, 7.671], [5.089, 3.778, 10.04], [3.888, 0.376, 6.779], [8.412, 6.867, 2.925], [6.516, 8.151, 0.493], [5.627, 1.671, 8.969], [1.945, 5.51, 4.904], [4.977, 6.054, 5.912]], "Si": [[4.488, 7.527, 6.332], [0.537, 5.174, 4.23], [4.24, 2.765, 3.439], [5.642, 9.409, 10.692], [9.949, 7.399, 2.61], [0.47, 5.595, 8.015], [2.914, 9.248, 1.265], [3.091, 1.13, 5.673], [7.475, 0.71, 1.605], [1.804, 1.158, 0.329], [1.626, 3.707, 1.98], [2.037, 3.055, 7.534], [8.984, 4.716, 9.477], [7.489, 7.035, 4.271], [8.631, 4.141, 4.875], [7.301, 9.074, 6.449], [6.295, 4.844, 10.052], [10.25, 7.002, 10.36], [4.219, 6.156, 8.766], [2.972, 6.342, 0.945], [10.537, 1.149, 8.437], [0.204, 10.593, 5.742], [4.728, 3.073, 8.469]]}}, "run_times": ["melt and quench on the learned potential PET-MAD-S 1.6 (with VASP's single points, to correct its pressure), 4 runs (99 atoms): 5,955 to 6,135 s each on 4 vCPUs (AMD EPYC).", "r²SCAN+rVV10 relaxation in VASP, 6 runs (99 to 101 atoms): 175 to 725 s each on 16 vCPUs (AMD EPYC, Intel Xeon).", "r²SCAN response to a field in VASP, 4 runs (99 to 101 atoms): 761 to 1,679 s each on 16 vCPUs (AMD EPYC).", "r²SCAN+rVV10 force constants in VASP, 4 runs (99 to 101 atoms): 388 to 607 s each on 16 vCPUs (AMD EPYC, Intel Xeon).", "r²SCAN+rVV10 elastic constants in VASP, 6 runs (99 to 101 atoms): 575 to 927 s each on 16 vCPUs (AMD EPYC, Intel Xeon).", "HSE06 levels in VASP, 4 runs (99 to 101 atoms): 75 to 143 s each on 16 vCPUs (AMD EPYC, Intel Xeon).", "r²SCAN optical spectrum in VASP, 4 runs (99 to 101 atoms): 360 to 590 s each on 16 vCPUs (AMD EPYC, Intel Xeon).", "melt and quench on the learned potential PET-MAD-S 1.6, 2 runs (101 atoms): 4,524 to 4,582 s each on 4 vCPUs (AMD EPYC)."]}